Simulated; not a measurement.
{"formula": "Ti2VCuN", "space_group": "P4/mmm", "property": "electric field gradients and quadrupole couplings", "method": {"name": "r²SCAN", "program": "dft", "known_error": "In our tests on 74 crystals, none a known magnet or with a U, 83 quadrupole couplings lay typically 10% from the measured ones, but small ones can be far off, and in four salts with nearly degenerate d orbitals Fe's Mössbauer splittings were mostly 1.6 to 3 times too large."}, "notes": ["The gradients are for atoms at rest. Vzz is the tensor's principal value of largest size. A coupling is the size of eQVzz/h, for the isotope's tabulated quadrupole moment Q (Stone, IAEA, INDC(NDS)-0833, 2021).", "The gradients are those of the magnetic state, whose order, uneven filling of the orbitals or slight distortion can give a site a gradient or an asymmetry that the structure's symmetry forbids. Where it makes a site's atoms differ, the largest is given. An NQR line leaves out the hyperfine field of that order, which would split it.", "The remaining notes are on the crystal's structure and ground state.", "r²SCAN can give a metal moments that are too large, or that the real one lacks, and can choose the wrong order."], "caution": "Some of these results are doubtful; see the notes after them.", "values": {"sites": {"Ti": {"Vzz_1e21_V_per_m2": -8.27, "asymmetry": 0.06, "isotope": "49Ti", "quadrupole_coupling_size_MHz": 49.4, "highest_NQR_line_MHz": 10.6}, "V": {"Vzz_1e21_V_per_m2": -9.53, "asymmetry": 0.0, "isotope": "51V", "quadrupole_coupling_size_MHz": 12.0, "highest_NQR_line_MHz": 2.57}, "Cu": {"Vzz_1e21_V_per_m2": -0.86, "asymmetry": 0.0, "Vzz_axis": "along c", "isotope": "63Cu", "quadrupole_coupling_size_MHz": 4.58, "highest_NQR_line_MHz": 2.29}, "N": {"Vzz_1e21_V_per_m2": -0.5, "asymmetry": 0.0, "isotope": "14N", "quadrupole_coupling_size_MHz": 0.248, "highest_NQR_line_MHz": 0.186}}}, "structure": {"cell": {"a": 4.073, "c": 3.896}, "sites": [["Ti", "2e", 0, 0.5, 0.5], ["V", "1a", 0, 0, 0], ["Cu", "1c", 0.5, 0.5, 0], ["N", "1b", 0, 0, 0.5]], "relaxed_in": "r²SCAN", "starting_structure": "a calculated one from the Alexandria database"}, "ground_state": {"method": "r²SCAN", "program": "dft", "energy_above_hull_meV_per_atom": 65, "magnetic_order": "antiferromagnetic"}, "notes_on_the_results": {"notes": ["By Löwdin's projections, Cu's d orbitals hold 9.64 electrons, and dxy + dx²−y² − (dxz + dyz)/2 − dz² is −0.01, with z along the axis of Vzz. These counts move charge from anions to cations, so they compare only between sites with like neighbours, and to about 0.03 electron. A positive imbalance makes Vzz more positive, but uneven p orbitals, which aren't counted, often outweigh it.", "At Ti, V and N, a coarser mesh of k-points may change the gradient by up to a quarter, or by 0.04 × 10²¹ V/m² where it is small."]}, "run_times": {"this_property": ["r²SCAN single point with electric field gradients, 2 runs (10 atoms, spin-polarised): 24 s (1,440 k-points) and 42 s (3,072 k-points) on 16 vCPUs (Intel Xeon).", "r²SCAN single point (10 atoms, 648 k-points, spin-polarised): 60 s on 4 vCPUs (Intel Xeon).", "Together these used 22 vCPU-minutes."]}}